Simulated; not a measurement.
{"formula": "Sc8CuGa2", "space_group": "C2/m", "property": "plasma frequency and Fermi velocity", "method": {"name": "r²SCAN", "program": "The DFT code and BoltzTraP2 26.3.1", "known_error": "In our tests on 28 metals, its plasma frequencies missed the measured ones by 13% in the median and were mostly too high, most of all in the magnets Fe and FeSn, at 1.7 and 2.6 times the measured."}, "notes": ["BoltzTraP2 interpolated the bands from 932 irreducible k-points. The sums over the Fermi surface are at 300 K, without spin–orbit coupling. The plasma frequency is Drude's, unscreened. All electrons are taken to have one mean free path λ, which isn't calculated. Correlations that make electrons heavier are left out.", "These are the figures of the magnetic order that is given, and can change much with that order."], "caution": "The crystal's structure or ground state is in some doubt; see the notes after the results.", "structure": {"cell": {"a": 16.936, "b": 4.611, "c": 6.195, "beta": 104.79}, "sites": [["Sc", "4i", 0.0918, 0, 0.4598], ["Sc", "4i", 0.1553, 0, 0.9728], ["Sc", "4i", 0.2921, 0, 0.6923], ["Sc", "4i", 0.4779, 0, 0.2212], ["Cu", "2a", 0, 0, 0], ["Ga", "4i", 0.3152, 0, 0.2624]], "relaxed_in": "r²SCAN", "starting_structure": "a calculated one from the Alexandria database"}, "values": {"plasma_frequency_eV": 1.26, "rms_fermi_velocity_1e5_m_per_s": 1.45, "resistivity_times_mean_free_path_1e-16_ohm_m2": 49.2, "lowest_plasma_frequency_eV": 1.0, "highest_plasma_frequency_eV": 1.51, "resistivity_times_mean_free_path_along_best_axis_1e-16_ohm_m2": 32.5, "resistivity_times_mean_free_path_along_worst_axis_1e-16_ohm_m2": 75.7}, "ground_state": {"method": "r²SCAN", "program": "dft", "energy_above_hull_meV_per_atom": 68, "magnetic_order": "antiferromagnetic", "kind_of_order_is_decided_in_this_method": false}, "notes_on_the_results": {"notes": ["The plasma frequency is 1.51 eV at 4° from the normal to the ab plane, 1.22 at 4° from a and 1.00 along b, with a root mean square of 1.26. On their own k-mesh, these sums have 0.61 states per eV and atom at the Fermi level.", "The resistivity times λ is 32.5 × 10⁻¹⁶ Ω m² normal to the ab plane, 59.0 along a and 75.7 along b, with a harmonic mean of 49.2.", "The remaining notes are on the crystal's structure and ground state.", "The magnetic order is undecided, since the lowest states are too close to rank with confidence. DFT often gives a metal weak moments that the real one lacks, so this one's may not be real."]}, "run_times": {"this_property": ["r²SCAN single point with band energies, 9 runs (22 atoms, 196 k-points, spin-polarised): from 84 s (bands at 52 k-points) to 4.2 min (bands at 363 k-points) on 16 vCPUs (AMD EPYC), summing to 28 min.", "BoltzTraP2, band interpolation and Boltzmann transport, 4 runs (22 atoms, 32 bands): from 4 s (52 irreducible k-points) to 10 s (932 irreducible k-points) on 4 vCPUs (AMD EPYC), summing to 25 s.", "Together these used 7.6 vCPU-hours."]}}